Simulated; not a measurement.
{"subject": "Diffusion of one Ru adatom on two layers of pseudomorphic Pt on Ir(111)", "series": ["Adatoms on two layers of pseudomorphic Pt on Ir(111), in which the adatom changes", "Ru adatoms on Ir(111), with a pseudomorphic cap beneath them, in which the cap changes"], "substrate": "The cell has Ir₄₈Pt₃₂ and one adatom, in 10.84 × 10.84 Å at 60°, and is 24.4 Å high. It was cut from the fcc crystal (a = 3.834 Å in r²SCAN+rVV10), with close-packed rows along x, and its lowest 32 atoms are held. The added element's arrangement is a chosen model, begun on the sites that continue the metal's own stacking, and wasn't compared with others, such as mixed, clustered or misfitted ones. The clean slab was relaxed in each semilocal method, also from one random shake, which found nothing lower by over 0.02 eV. No other reconstruction was tried, whatever the real face does.", "method": {"r²SCAN+rVV10": "Plane-wave PAW in the DFT code, with a cutoff of 570 eV (the middle of a smooth one), 3 × 3 k-points centred on Γ, Gaussian smearing of 0.15 eV extrapolated to zero, and a dipole correction. Spin is collinear, with a free moment. Each site and saddle is converged to 0.03 eV/Å on DFT's own forces, and each saddle's DFT curvature along its path is negative or nearly zero, unless a doubt says otherwise. Forces had an SCF tolerance of 1e-6 eV an atom, which is looser than the default. Each energy had the default, and the program's search for lower electronic states.", "PBEsol": "Converged in the same way at its own lattice constant (-0.1%), with a cutoff of 420 eV. Its points began at r²SCAN+rVV10's, and it had no search of its own for other sites or paths.", "RPBE": "Converged in the same way at its own lattice constant (+1.4%), with a cutoff of 420 eV. Its points began at r²SCAN+rVV10's, and it had no search of its own for other sites or paths.", "search": "The learned potential PET-MAD-S v1.6.0 and then PET-OMat-S v1.0.0, corrected to this case's 12 r²SCAN+rVV10 points, proposed the structures. From 6 unlike places it found 2 sites and traced 2 paths between sites, and 4 exchanges with one surface atom, of which DFT followed the lowest if it came within about 0.6 eV of the hops. Every energy here is DFT's, but which sites a saddle joins, and the stability of each point in other directions, rest on that corrected potential. An exchange that DFT didn't follow can still end far below the adatom's lowest site.", "left_out": "The energies have no zero-point or thermal part, and no spin–orbit coupling. The cell is neutral, and the surface has no defects but those named."}, "known_errors": ["No measurement on a strained, capped, alloyed or partly covered metal was compared. Against 87 measured barriers on flat faces, mostly of metals, r²SCAN+rVV10's median error is 26% (0.08 eV), more often too high than too low, which misses our mark of 20%. Between cases that share an adatom or a substrate and differ by over 0.1 eV, it has the right order in 169 of 186 pairs, with a mean error of 47% of the mean difference. The measurements have errors too, and those of different laboratories sometimes differ severalfold. On the 67 that all three have, the median errors are 25% in r²SCAN+rVV10, 26% in PBEsol and 19% in RPBE.", "Against 26 measured adsorption energies of metal atoms, nearly all on metals, r²SCAN+rVV10's median error is 26% (0.53 eV; always guessing the measured median gives 15%), and it binds too strongly in 21. That misses our mark of 10%.", "A harder search from other starts, begun on another potential, was made for 24 random cases of this sort. It changed none of 31 barriers by over 0.03 eV, and 2 more had a value in only one of the searches. Rearranged structures are only met by chance, and it met one over 0.1 eV below the usual search's lowest in 1 of those cases. In one its lowest site was 1.6 eV (20%) higher.", "In 15 random cases on flat metals, two more layers with a finer k-mesh and more vacuum changed barriers by a mean of 0.01 eV (2% of their mean size) and at most 0.03 eV, and adsorption energies by a mean of 0.04 eV (1% or less of their mean size) and at most 0.14 eV. In 1 case the larger cell gave no barrier. In one more the two cells' lowest sites were unlike structures, 2.8 eV apart.", "In 11 random cases on flat metals, a wider cell changed barriers by a mean of 0.01 eV (3% of their mean size) and at most 0.07 eV, and adsorption energies by a mean of 0.04 eV (1% of their mean size) and at most 0.11 eV. In one more the two cells' lowest sites were unlike structures, 1.1 eV apart."], "meanings": "An adsorption energy is from the clean slab and the free atom, and is negative where the atom binds. A barrier for hopping is the highest saddle on the lowest route that was found from the adatom's lowest site to a copy of it, less that site's energy. A structure counts as rearranged, and not as a site, if an atom of the slab has left its place, or if the adatom lies over 2 Å below where it would touch the slab from above (by covalent radii).", "energies_eV": {"barrier for hopping, in the easiest direction": {"r²SCAN+rVV10": 0.171, "PBEsol": 0.182, "RPBE": 0.167}, "adsorption energy": {"r²SCAN+rVV10": -4.377, "PBEsol": -4.819, "RPBE": -3.597}}, "agreement_between_methods": ["The barrier for hopping spans 0.015 eV among these 3 methods, or 9% of their mean size.", "The adsorption energy spans 1.222 eV among these 3 methods, or 29% of their mean size.", "They agree on the sign of each energy that more than one of them gives."], "rates_per_second": {"about": "At 25, 100, 250 and 400 °C, for crossing one copy of that saddle from the site that its barrier counts from, by transition-state theory with no tunnelling or recrossing. Every method takes r²SCAN+rVV10's prefactors, which treat the adatom alone, on a held slab, as a quantum harmonic oscillator. The prefactors haven't been checked against measurements, and an error of 0.1 eV in a barrier changes a rate 49-fold at 25 °C and 5.6-fold at 400 °C.", "hopping, in the easiest direction": {"prefactor": "2.4e12, 2.4e12, 2.4e12, 2.4e12 (from vibrations of 3.0, 3.0 and 5.9 THz at the site, and 3.9 and 5.8 THz across the saddle)", "note": "The barrier is under 3 kT from 400 °C in r²SCAN+rVV10 and RPBE. The motion is then no longer by separate hops, and the rate is only a scale.", "r²SCAN+rVV10": "3.1e9, 1.2e10, 5.4e10, 1.3e11", "PBEsol": "2.0e9, 8.4e9, 4.2e10, 1.0e11", "RPBE": "3.6e9, 1.3e10, 5.9e10, 1.3e11", "fastest_over_slowest": "1.8, 1.6, 1.4, 1.3"}}, "routes_in_r²SCAN+rVV10": {"barrier for hopping, in the easiest direction": "Routes of this height span the whole plane. On the corrected potential one of them has 2 moves, of 1.6 and 1.6 Å, and advances by (-1.4, -2.4) Å."}, "sites_and_saddles_in_r²SCAN+rVV10": {"lowest site": {"place": "an fcc hollow (above no atom of the second layer)", "nearest_neighbours_A": "3 Pt at 2.50", "height_over_the_clean_slab's_outermost_atom_A": 1.94, "most_displaced_atom_of_the_slab": "Pt, by 0.10 Å", "adatom's_Bader_charge_e": 0.57, "adatom's_Hirshfeld_moment_muB": 3.01, "cell's_moment_muB": 4.33, "change_in_the_work_function_eV": -0.93, "atoms_around_the_adatom_A": "Ru 0.00 0.00 0.00; Pt -1.42 -0.82 -1.88; Pt 0.00 1.64 -1.88; Pt 1.42 -0.82 -1.88; Pt 2.72 1.57 -1.93; Pt -2.73 1.57 -1.93; Pt 0.00 -3.15 -1.93"}, "saddle of the hop": {"energy_over_the_lowest_site_eV": 0.171, "place": "a bridge", "nearest_neighbours_A": "2 Pt at 2.45, 1 Pt at 2.87", "height_over_the_clean_slab's_outermost_atom_A": 1.92, "most_displaced_atom_of_the_slab": "Pt, by 0.16 Å", "adatom's_Bader_charge_e": 0.57, "adatom's_Hirshfeld_moment_muB": 3.01, "cell's_moment_muB": 4.16, "change_in_the_work_function_eV": -0.89, "adatom's_rough_share_of_the_motion_along_the_path": 0.94, "atoms_around_the_adatom_A": "Ru 0.00 0.00 0.00; Pt -0.69 -1.31 -1.96; Pt 0.79 1.25 -1.96; Pt -1.96 1.13 -1.76; Pt 2.05 -1.19 -1.78; Pt -3.37 -1.21 -1.91; Pt -0.64 3.53 -1.91; Pt 0.73 -3.58 -1.91; Pt 3.47 1.16 -1.91"}, "other site 1": {"energy_over_the_lowest_site_eV": 0.051, "place": "an hcp hollow (above an atom of the second layer)", "nearest_neighbours_A": "3 Pt at 2.50", "height_over_the_clean_slab's_outermost_atom_A": 1.94, "most_displaced_atom_of_the_slab": "Pt, by 0.09 Å", "adatom's_Bader_charge_e": 0.58, "adatom's_Hirshfeld_moment_muB": 3.06, "cell's_moment_muB": 4.48, "change_in_the_work_function_eV": -0.93, "atoms_around_the_adatom_A": "Ru 0.00 0.00 0.00; Pt 1.42 0.82 -1.89; Pt -1.42 0.82 -1.89; Pt 0.00 -1.64 -1.89; Pt 0.00 3.15 -1.92; Pt 2.73 -1.58 -1.92; Pt -2.73 -1.58 -1.92"}}, "clean_surface": {"work_function_eV": {"r²SCAN+rVV10": 5.84, "PBEsol": 5.82, "RPBE": 5.56}, "top_layer's_d_band_centre_from_the_Fermi_level_eV": {"r²SCAN+rVV10": {"Pt": -2.44}}}, "free_atom": {"moment_muB": {"r²SCAN+rVV10": 4.0, "PBEsol": 4.0, "RPBE": 4.0}}, "run_times": ["r²SCAN+rVV10 relaxation of a bulk metal in the DFT code (1 atoms): 12 s on 8 vCPUs (AMD EPYC).", "r²SCAN+rVV10 relaxation of a clean slab (80 atoms): 810 s on 16 vCPUs (AMD EPYC).", "search for sites and paths on the learned potential PET-MAD-S v1.6.0 (81 atoms): 234 s on 8 vCPUs (Intel Xeon).", "r²SCAN+rVV10 single points that steer the search in the DFT code, 3 runs (81 atoms): 190 to 486 s each on 16 vCPUs (AMD EPYC, AMD EPYC 9R45).", "search for sites and paths on the learned potential PET-OMat-S v1.0.0, corrected to the DFT points so far, 2 runs (81 atoms): 172 to 174 s each on 8 vCPUs (AMD EPYC).", "r²SCAN+rVV10 points that settle a minimum, and its search for lower states, in the DFT code, 2 runs (81 atoms): 703 to 966 s each on 16 vCPUs (AMD EPYC, Intel Xeon).", "r²SCAN+rVV10 points that settle a saddle, and its search for lower states, in the DFT code (81 atoms): 1,099 s on 16 vCPUs (AMD EPYC).", "r²SCAN+rVV10 single point of a clean slab, with the search for lower states, in the DFT code (80 atoms): 1,165 s on 16 vCPUs (AMD EPYC).", "r²SCAN+rVV10 states of a free atom in the DFT code (1 atoms): 60 s on 8 vCPUs (AMD EPYC).", "r²SCAN+rVV10 single points for the adatom's vibrations in the DFT code, 2 runs (81 atoms): 1,060 to 1,065 s each on 16 vCPUs (AMD EPYC, Intel Xeon).", "PBEsol relaxation of a bulk metal in the DFT code (1 atoms): 8 s on 8 vCPUs (AMD EPYC).", "PBEsol relaxation of a clean slab, 2 runs (80 atoms): 22 to 259 s each on 16 vCPUs (AMD EPYC).", "PBEsol single point of a clean slab, with the search for lower states, in the DFT code (80 atoms): 334 s on 16 vCPUs (AMD EPYC).", "PBEsol states of a free atom in the DFT code (1 atoms): 14 s on 8 vCPUs (AMD EPYC).", "PBEsol points that settle a minimum, and its search for lower states, in the DFT code, 2 runs (81 atoms): 442 to 678 s each on 16 vCPUs (AMD EPYC 9755, Intel Xeon).", "PBEsol points that settle a saddle, and its search for lower states, in the DFT code (81 atoms): 527 s on 16 vCPUs (Intel Xeon).", "RPBE relaxation of a bulk metal in the DFT code (1 atoms): 9 s on 8 vCPUs (AMD EPYC).", "RPBE relaxation of a clean slab, 2 runs (80 atoms): 24 to 276 s each on 16 vCPUs (AMD EPYC).", "RPBE single point of a clean slab, with the search for lower states, in the DFT code (80 atoms): 299 s on 16 vCPUs (AMD EPYC).", "RPBE states of a free atom in the DFT code (1 atoms): 16 s on 8 vCPUs (AMD EPYC).", "RPBE points that settle a minimum, and its search for lower states, in the DFT code, 2 runs (81 atoms): 251 to 600 s each on 16 vCPUs (AMD EPYC, Intel Xeon).", "RPBE points that settle a saddle, and its search for lower states, in the DFT code (81 atoms): 623 s on 16 vCPUs (Intel Xeon 6975P-C)."]}